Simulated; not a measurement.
{"formula": "RbMoBr6", "space_group": "C2/c", "property": "effective masses", "method": {"name": "r²SCAN+U+rVV10 without spin–orbit coupling or phonons, as the bare bands' conductivity masses, averaged over each edge's carriers at 300 K", "program": "The DFT code and BoltzTraP2 26.3.1", "known_error": "We have no test on magnets, whose masses depend strongly on the functional and the U."}, "notes": ["A carrier's mass is the harmonic mean over directions.", "The distance to the next band is the least at one k-point, among the states within 0.1 eV of the edge.", "A density-of-states mass is that of one band with both spins which would hold as many carriers.", "The moments are held in their order, which a real crystal may have lost at 300 K. Another order, even of nearly the same energy, can halve or double a heavy mass.", "Values are capped at 50 mₑ. A heavier mass is only rough, and the interpolation's noise can make it far too light.", "These masses can depend strongly on the U, and with the same U two codes differed by a quarter in one of our tests. Real carriers in such a crystal may hop as small polarons, which are left out.", "Coordinates of k are in the reciprocal axes of the conventional cell.", "The remaining notes are on the crystal's structure and ground state.", "r²SCAN+U+rVV10 can choose the wrong magnetic order, or give one to a crystal that really has none."], "caution": "Some of these results are doubtful; see the notes after them.", "values": {"electron_mass_mₑ": 0.6, "electron_masses_by_direction_mₑ": {"at 3° from the normal to the bc plane": 0.34, "along b": 0.52, "at 3° from c": 5.7}, "electron_density_of_states_mass_mₑ": 0.48, "effective_density_of_conduction_states_at_300_K_per_cm3": 8.4e+18, "conduction_bottom_at": "Γ", "distance_to_the_next_conduction_band_of_its_spin_eV": 0.0, "distance_to_the_conduction_bottom_of_the_other_spin_eV": 1.57, "hole_mass_mₑ": 1.2, "hole_masses_by_direction_mₑ": {"along a": 0.54, "along b": 1.4, "normal to the ab plane": "over 50"}, "hole_density_of_states_mass_mₑ": 3.0, "effective_density_of_valence_states_at_300_K_per_cm3": 1.3e+20, "valence_top_at": "Γ", "distance_to_the_next_valence_band_of_its_spin_eV": 0.0, "distance_to_the_valence_top_of_the_other_spin_eV": 0.14}, "structure": {"cell": {"a": 10.276, "b": 8.555, "c": 11.997, "beta": 98.05}, "sites": [["Rb", "4e", 0, 0.0083, 0.25], ["Mo", "4c", 0.25, 0.25, 0], ["Br", "8f", 0.0273, 0.332, 0.9134], ["Br", "8f", 0.1752, 0.0297, 0.5166], ["Br", "8f", 0.1919, 0.3171, 0.1933]], "relaxed_in": "r²SCAN+U+rVV10 (U = 2.7 eV on Mo)", "starting_structure": "a calculated one from the Alexandria database"}, "ground_state": {"method": "r²SCAN+U+rVV10", "program": "dft", "energy_above_hull_meV_per_atom": 112, "magnetic_order": "ferromagnetic", "kind_of_order_is_decided_in_this_method": false}, "notes_on_the_results": {"notes": ["Holes, whose edge lies at Γ: 0.54 mₑ along a, 1.43 along b and over 100 normal to the ab plane, with a harmonic mean of 1.17. Their density-of-states mass, that of one band with both spins which would hold as many carriers as all their valleys do, is 3.01 mₑ. At the edge's own wavevector, the next band of its spin lies 0.02 eV lower. Among the states within 0.1 eV of the edge, that vertical distance falls to zero. The other spin's edge lies about 0.14 eV lower.", "HSE06 puts the valence top near k = (0.5, 0, 0), so the holes' masses may differ from these.", "The gap of these bands, 0.24 eV, is well under HSE06's, 1.06, so their edges may be other states than the real ones, or have other shapes.", "The remaining notes are on the crystal's structure and ground state.", "The magnetic order is undecided, since the lowest states are too close to rank with confidence.", "The gap in r²SCAN+U+rVV10 may be too narrow, but a U on Mo or W can also open a gap in a crystal that is really a metal."]}, "run_times": {"this_property": ["r²SCAN+U+rVV10 single point with band energies, 6 runs (16 atoms, 100 k-points, spin-polarised): from 33 s (bands at 34 k-points) to 2.3 min (bands at 320 k-points) on 16 vCPUs (Intel Xeon), summing to 7.9 min.", "BoltzTraP2, band interpolation and Boltzmann transport (16 atoms, 19 bands, 762 irreducible k-points): 21 s on 4 vCPUs (AMD EPYC).", "Together these used 2.1 vCPU-hours."]}}